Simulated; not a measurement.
{"formula": "Ta3N5", "space_group": "Cmcm", "property": "a dopant's or impurity's charge states, levels and formation energy", "of": {"defect": "H on N's site", "site": ["N", "8f", 0, 0.047, 0.1187]}, "series": ["Guests on N's site in Ta3N5 (Cmcm)", "H on N's site in different crystals"], "results": {"r²SCAN": {"method": {"name": "r²SCAN supercell at one k-point, searched from several starting structures in PBEsol, corrected for its size, and set against HSE06's band edges, with the energies of the states that are stable or nearly so from a larger supercell of 160 atoms", "program": "VASP 6.6.1 for the supercells and the alignment of the band edges, and our DFT code for the host's permittivities, gap in HSE06 and competing phases, with our own scripts for the search, the relaxations and the size correction", "known_error": "As it's run here, against 16 measured levels of s and p elements on a site (12 in Si or Ge), this method was 0.09 eV off on average, or 7% of the gap (34% at worst), where guessing mid-gap is 31% off. That passed our mark. It gave no value for 2 more. The tests of the method as it's run here weren't blind: the calculation, and our rules for which values count, were refined after results on those cases had been seen, though nothing was fitted to them. Formation energies were checked only for 8 interstitial 3d metals in Si, and were 0.43 eV (16%) from measured ones on average, and mostly too low.", "formation_energies": "They are VASP's, all lowered by 0.13 eV, which is our DFT code's difference from it on single points at a charge of +2, each with its own elements. That is because VASP's PAW files here are lighter."}, "values": {"host_band_gap_in_HSE06_eV": 2.27, "stable_charges": [2, 1, 0], "further_charges_may_be_stable": true, "transition_levels": [{"charges": "+2/+1", "rests_on": "a hydrogen-like model with r²SCAN's band mass", "above_valence_band_eV": 2.26, "below_conduction_band_eV": 0.01, "kind": "shallow donor"}, {"charges": "+1/0", "rests_on": "a hydrogen-like model with r²SCAN's band mass", "above_valence_band_eV": 2.27, "below_conduction_band_eV": 0.0, "kind": "shallow donor"}], "formation_energy_with_fermi_level_at_valence_band_top_eV": {"+2": -1.99, "+1": 0.26, "0": 2.53}, "formation_energy_with_fermi_level_in_mid_gap_eV": 0.28, "growth_for_these_energies": {"chemical_potentials_from_elements_at_0_K_eV": {"H": -0.71, "N": -0.98}, "in_equilibrium_with": ["H₂ gas at 1000 K and 1 bar", "solid Ta₃N₄ (structure from our own calculations)"]}}, "bader_charges": {"method": "Bader's partition of r²SCAN's density in our DFT code, on VASP's structures and spins, in units of e. They are usually much smaller than formal charges.", "by_the_cell's_charge": {"+2": {"guest": -0.59, "atom_that_it_replaces": -1.56, "nearest_neighbours": [{"element": "Ta", "count": 3, "mean_charge": 2.66, "in_the_perfect_crystal": 2.71}, {"element": "N", "count": 1, "mean_charge": -1.56, "in_the_perfect_crystal": -1.56}]}}}, "second_code": {"method": "Our DFT code repeated the stable states in r²SCAN as single points on VASP's structures and spins, with its own PAW files and its own energies of the elements. It then searched each for a lower electronic state, with the spin free and the atoms held. The structures, the band edges, any change in a larger supercell and any hydrogen-like estimate are taken from the first calculation, so those aren't checked.", "formation_energy_from_the_elements_in_mid_gap": {"VASP_eV": 0.68, "dft_eV": 0.55, "difference_as_percent": -19.4}, "search_by_charge": {"+2": "It found no state more than 0.05 eV lower."}}}, "HSE06": {"method": {"name": "HSE06 supercell at one k-point, with the atoms relaxed from where r²SCAN left them after a search in PBEsol, and corrected for its size, with r²SCAN's changes of energy in a larger supercell of 160 atoms", "program": "Our DFT code, after the semilocal runs in VASP 6.6.1, with our own scripts for the search, the relaxations and the size correction", "known_error": "As it's run here, against 18 measured levels of s and p elements on a site (13 in Si or Ge), this method was 0.08 eV off on average, or 9% of the gap (36% at worst), and mostly too high, where guessing mid-gap is 32% off. That passed our mark. The tests of the method as it's run here weren't blind: the calculation, and our rules for which values count, were refined after results on those cases had been seen, though nothing was fitted to them."}, "values": {"host_band_gap_eV": 2.27, "stable_charges": [2, 1, 0], "further_charges_may_be_stable": true, "transition_levels": [{"charges": "+2/+1", "rests_on": "a hydrogen-like model with r²SCAN's band mass", "above_valence_band_eV": 2.26, "below_conduction_band_eV": 0.01, "kind": "shallow donor"}, {"charges": "+1/0", "rests_on": "a hydrogen-like model with r²SCAN's band mass", "above_valence_band_eV": 2.27, "below_conduction_band_eV": 0.0, "kind": "shallow donor"}]}}, "DD-RSH-CAM": {"method": {"name": "DD-RSH-CAM supercell at one k-point, with the atoms relaxed from where r²SCAN left them after a search in PBEsol, and corrected for its size, with r²SCAN's changes of energy in a larger supercell of 160 atoms", "program": "Our DFT code, after the semilocal runs in VASP 6.6.1, with our own scripts for the search, the relaxations and the size correction", "known_error": "As it's run here, against 16 measured levels of s and p elements on a site (13 in Si or Ge), this method was 0.10 eV off on average, or 10% of the gap (42% at worst), and mostly too high, where guessing mid-gap is 31% off. That passed our mark. It gave no value for 2 more. The tests of the method as it's run here weren't blind: the calculation, and our rules for which values count, were refined after results on those cases had been seen, though nothing was fitted to them."}, "values": {"host_band_gap_eV": 2.31, "stable_charges": [2, 1, 0], "further_charges_may_be_stable": true, "transition_levels": [{"charges": "+2/+1", "rests_on": "a hydrogen-like model with r²SCAN's band mass", "above_valence_band_eV": 2.3, "below_conduction_band_eV": 0.01, "kind": "shallow donor"}, {"charges": "+1/0", "rests_on": "a hydrogen-like model with r²SCAN's band mass", "above_valence_band_eV": 2.31, "below_conduction_band_eV": 0.0, "kind": "shallow donor"}]}}}, "agreement": "The functionals r²SCAN, HSE06 and DD-RSH-CAM agree that this defect can turn positive (a donor level), and that it is stable at a charge of +2, +1 and 0. A level counts here however deep it is, and needn't dope the crystal. Further charges may be stable in each. Of the levels that can be compared, (+2/+1) differs most: r²SCAN, HSE06 and DD-RSH-CAM make it shallow by the same hydrogen-like model, and differ by under 1% of the gap. These results aren't independent: the hybrids start from r²SCAN's structures and spins, or from each other's, and try no other charge, and r²SCAN takes HSE06's band edges.", "formation_energy_from_the_elements_in_mid_gap": {"about": "The guest comes from its element at 0 K, and any atom that it replaces returns to its own, so no compound limits their chemical potentials. The Fermi level is in the middle of HSE06's gap, and each method has its own lowest charge there. The elements have r²SCAN's structures and magnetic orders in each method, but for weak moments and moves worth under 0.05 eV, and any change that r²SCAN found in a larger supercell is added in each. Unless it's noted otherwise, the r²SCAN and rev-vdW-DF2 values are VASP's, shifted by our DFT code's difference from it on single points in r²SCAN. The HSE06 value comes from the same code and supercells as its levels, with no dispersion forces. The rev-vdW-DF2 value comes from single points in VASP on r²SCAN's structures and spins, at each charge within 0.5 eV of the lowest in r²SCAN. HSE06's and rev-vdW-DF2's formation energies haven't been checked against measurements.", "r²SCAN": {"program": "VASP, shifted towards our DFT code", "charge": 2, "energy_eV": 0.55}, "HSE06": {"program": "our DFT code", "charge": 2, "energy_eV": 0.23, "by_charge_with_fermi_level_at_valence_band_top_eV": {"+2": -2.05}}, "rev-vdW-DF2": {"program": "VASP, shifted towards our DFT code", "charge": 2, "energy_eV": 0.78}, "agreement": {"on_the_sign": "they agree", "spread_eV": 0.55, "spread_as_percent_of_the_mean_size": 106}}, "explaining_quantities": {"about": "These are for the first supercell, and the charges that came out stable, except those whose energy is only an estimate. Each functional relaxes from the last one's structure, and stops once it's predicted to gain under 8 meV more (16 in r²SCAN, after its first step), so distances may be a few hundredths of an Å off its own minimum, or still the last one's. One k-point can split bonds that should be equal, by as much as 6% for a soft centre in a narrow gap, and so a splitting of that size doesn't show a real distortion. A guest's move off its site may be false too. Orbitals are Kohn–Sham ones at the supercell's one k-point, which misses the band edges, and count from that functional's own valence-band top with no correction for the cell's charge, so they aren't transition levels. The nearest atoms needn't all be bonded.", "host_band_edges_on_r²SCAN's_structure_with_the_mean_potentials_aligned": {"r²SCAN": {"valence_band_top_eV": 0.0, "conduction_band_bottom_eV": 1.58}, "HSE06": {"valence_band_top_eV": -0.42, "conduction_band_bottom_eV": 1.85}}, "host_static_permittivity_in_r²SCAN_principal_values": [33.6, 38.1, 57.0], "r²SCAN": {"moments_and_shares": "within VASP's atomic spheres", "nearest_atoms_of_the_replaced_atom_Å": {"Ta": [1.95, 2.04, 2.05]}, "by_charge": {"+2": {"nearest_atoms_Å": {"Ta": [2.07, 2.15, 2.29], "N": [2.47, 2.58]}, "guest_off_its_site_Å": 0.11, "largest_move_of_a_host_atom_Å": 0.2, "the_cell's_moment_μB": 0, "highest_filled_orbital": {"eV": -0.27, "percent_on_the_guest": 0}, "lowest_empty_orbital": {"eV": 2.01, "percent_on_the_guest": 0}}}}, "HSE06": {"moments_and_shares": "Hirshfeld's and Voronoi's, in our DFT code", "nearest_atoms_of_the_replaced_atom_Å": {"Ta": [1.95, 2.04, 2.04]}, "by_charge": {"+2": {"nearest_atoms_Å": {"Ta": [2.1, 2.15, 2.3], "N": [2.45, 2.56]}, "guest_off_its_site_Å": 0.1, "largest_move_of_a_host_atom_Å": 0.22, "the_cell's_moment_μB": 0, "highest_filled_orbital": {"eV": -0.29, "percent_on_the_guest": 0}, "lowest_empty_orbital": {"eV": 2.74, "percent_on_the_guest": 1}}}}, "DD-RSH-CAM": {"moments_and_shares": "Hirshfeld's and Voronoi's, in our DFT code", "nearest_atoms_of_the_replaced_atom_Å": {"Ta": [1.95, 2.04, 2.04]}, "by_charge": {"+2": {"nearest_atoms_Å": {"Ta": [2.1, 2.16, 2.3], "N": [2.45, 2.56]}, "guest_off_its_site_Å": 0.1, "largest_move_of_a_host_atom_Å": 0.23, "the_cell's_moment_μB": 0, "highest_filled_orbital": {"eV": -0.29, "percent_on_the_guest": 0}, "lowest_empty_orbital": {"eV": 2.78, "percent_on_the_guest": 1}}}}}, "structure": {"host": {"relaxed_in": "r²SCAN", "relaxed_by": "our DFT code", "cell": {"a": 3.872, "b": 10.262, "c": 10.298}, "sites": [["Ta", "4c", 0, 0.1966, 0.25], ["Ta", "8f", 0, 0.1334, 0.56], ["N", "4c", 0, 0.763, 0.25], ["N", "8f", 0, 0.047, 0.1187], ["N", "8f", 0, 0.3079, 0.0741]], "starting_structure": "a measured one from the Crystallography Open Database"}, "defect_in_r²SCAN": {"supercell_vectors_Å": [[0.0, -10.262, 0.0], [0.0, 0.0, 10.298], [-9.681, -5.131, 0.0]], "the_16_nearest_atoms_from_the_guest_by_charge_Å": {"+2": [["Ta", 0.01, -1.97, -0.62], ["Ta", 0.0, 1.01, -1.9], ["Ta", -0.01, 1.66, 1.58], ["N", 0.0, -0.9, -2.3], ["N", 0.0, 2.55, -0.37], ["N", 0.0, 0.05, 2.72], ["N", -1.94, -2.39, -0.36], ["N", 1.95, -2.39, -0.36], ["N", -1.95, 1.52, -1.9], ["N", 1.95, 1.52, -1.9], ["N", 0.0, -2.85, 1.43], ["N", 1.94, 2.26, 1.46], ["N", -1.95, 2.27, 1.46], ["Ta", 0.0, -1.83, 3.36], ["Ta", -1.93, 3.29, -0.49], ["Ta", 1.94, 3.29, -0.5]]}}}, "notes": {"on all the methods": ["Charges from +2 to 0 were calculated, in a supercell of 80 atoms whose images lie 10.3 Å apart. There, at one mean-value k-point, away from Γ, VASP relaxed 40 defect structures with PBEsol, and then, with r²SCAN, the best at each charge that the defect held. A relaxation stops, often at its first step in the second functional, once it is predicted to gain under 4 meV more in the first or 8 meV in the second (16 after its first step), and that gain is counted. One that runs out of steps may have up to 50 meV left. The size correction (after Kumagai and Oba) uses a static permittivity of 34 to 57 by axis. Of the structures in PBEsol, 4 began from random distortions on the reported site, at a charge of +2. Where PBEsol left other forms near the best there, the lowest few were relaxed in r²SCAN too. That stage found no clearly lower state that is counted. Each of three sites of N had its own search through the charges. The numbers here are for the site N2, on which the defect costs least in r²SCAN, to within 0.05 eV, at a charge of +2.", "No run was made at a negative charge, since the search stops where PBEsol shows no level of the defect's own for more electrons, so such a state isn't ruled out.", "The levels on the other sites are only for information, and are from r²SCAN's energies in the first supercell, counted from HSE06's valence-band top. On N3 it costs as much in mid-gap, and has (+2/+1) shallow, about 0.014 eV from the conduction-band bottom by a hydrogen-like model; (+1/0) shallow, under 0.01 eV from the conduction-band bottom by a hydrogen-like model. On N1 it costs 0.29 eV more in mid-gap, and has (+2/+1) shallow, about 0.014 eV from the conduction-band bottom by a hydrogen-like model; (+1/0) shallow, under 0.01 eV from the conduction-band bottom by a hydrogen-like model.", "Only the nearest neighbours are listed, so longer bonds may be left out.", "An element's sites are numbered in the order in which the structure lists them.", "Every value leaves out spin–orbit coupling, which in r²SCAN hardly changes the host's gap.", "The host was relaxed with its symmetry kept. On a coarser k-mesh that both codes took, VASP's gap with the supercell's PAW files differs from our DFT code's in HSE06 by −0.074 eV (−3.2%), and in DD-RSH-CAM by −0.147 eV (−6.4%). The conduction-band bottom is set by our DFT code's gap, so depths below it from VASP's cells would change by as much against VASP's own.", "DD-RSH-CAM's share of exact exchange comes from the electronic permittivity in r²SCAN, and wasn't made self-consistent. Fitted to the screening in the random-phase approximation on r²SCAN's bands, its inverse range is 1.43 Å⁻¹.", "The search can still miss a lower structure. In 91 settled defects of a random sample, twelve further random starting structures at each charge that they held lowered the least energy at some Fermi level by over 0.1 eV in 11, in r²SCAN's first supercell. The median of those falls was 0.4 eV (17% of the gap), and the largest 1.9 eV. Counting unstable charges too, 27 of 424 states fell by over 0.1 eV. This record's values include no such further random structures.", "To scale any error here, 0.1 eV is 4.4% of this crystal's gap in HSE06. The tests and other runs of ours that the methods' notes cite mostly used earlier builds of the programs."], "on r²SCAN": ["Aligned by the mean electrostatic potential, HSE06's valence-band top lies 0.42 eV below r²SCAN's, and its conduction-band bottom 0.26 eV above r²SCAN's, whose gap is 1.58 eV with the supercell's settings. Unless it is said below, a deep level stays put while those edges move, so its depth changes by that edge's shift.", "With r²SCAN, VASP also relaxed the states that are stable or nearly so in a larger supercell, of 160 atoms whose images lie 12.9 Å apart, and corrected them likewise. That changed their energies by −0.03 eV at +2. The results include those changes, while the structures are the first cell's. Any other charge takes the change of the nearest one that was repeated. Counting from the valence-band top, the first cell alone gave (+2/+1) shallow, about 0.014 eV from the conduction-band bottom by a hydrogen-like model; (+1/0) shallow, under 0.01 eV from the conduction-band bottom by a hydrogen-like model.", "The level (+2/+1) is shallow: no deeper state of its electron was found by a search that began in PBEsol, and a hydrogen-like model with a calculated band mass of 0.46 free-electron masses binds it by roughly 0.014 eV. The level (+1/0) is shallow: no deeper state of its electron was found by a search that began in PBEsol, and a hydrogen-like model with a calculated band mass of 0.46 free-electron masses binds it by under 0.01 eV.", "At a charge of +2, it has 3 Ta at 2.07 to 2.29 Å and 1 N at 2.47 Å, where N had 3 Ta at 1.95 to 2.05 Å and 1 N at 2.63 Å.", "By these energies the crystal can't form from N₂ at 1000 K and 1 bar (−1.03 eV for N), so the growth that needs the least of that gas is taken, whether or not it is the best.", "With the Fermi level less than 1.00 eV above the valence-band top its energy is below zero, so it would form until it had pushed the Fermi level back.", "The chemical potentials rest on energies at 0 K in r²SCAN, by our DFT code, of the elements, the host and any competing phases, each relaxed within its symmetry and searched for lower magnetic states in small cells. Those phases were picked from lists of known and predicted crystals by earlier calculations and learned potentials' estimates, so one may have been missed. Unmeasured cells that seem to be only the host with a little of the guest weren't counted.", "The potentials depend on a compound of which our lists have no measured structure. If it isn't really so stable, the defect would usually cost less."], "on HSE06": ["Our DFT code then relaxed the perfect cell and two of the defect's structures in HSE06, on the same lattice. The perfect cell's atoms moved by up to 0.01 Å, which gained 0.03 eV, and the defect's structures were given the same moves beforehand. The valence-band top and the gap of 2.27 eV are HSE06's by our DFT code for the crystal's own cell, whose atoms were relaxed likewise, but on a k-mesh and with its symmetry kept. That hardly changed the gap.", "At each structure's end our DFT code searched for a lower electronic state, with the net spin free. The atoms were held in that search, so it can miss a state that is lower only once they have moved. For the states that count it found none more than 0.03 eV lower.", "With r²SCAN, VASP also relaxed the states that are stable or nearly so in a larger supercell, of 160 atoms whose images lie 12.9 Å apart, and corrected them likewise. That changed their energies by −0.03 eV at +2. HSE06 wasn't run in that cell, and its energies at those charges are given the same changes. Any other charge takes the change of the nearest one that was repeated.", "As the Fermi level rises through the gap, the defect's charge goes from +2 to +1, then 0. (+2/+1) is shallow: no deeper state of its electron was found, and a hydrogen-like model with a calculated band mass of 0.46 free-electron masses binds it by roughly 0.014 eV. (+1/0) is shallow: no deeper state of its electron was found, and a hydrogen-like model with a calculated band mass of 0.46 free-electron masses binds it by under 0.01 eV. No negative state was found to be stable in the gap.", "Counting from the valence-band top, the study from r²SCAN's energies, in the same gap, has (+2/+1) shallow, about 0.014 eV from the conduction-band bottom by a hydrogen-like model; (+1/0) shallow, under 0.01 eV from the conduction-band bottom by a hydrogen-like model.", "At a charge of +2, it has 3 Ta at 2.10 to 2.30 Å and 1 N at 2.45 Å, where N had 3 Ta at 1.95 to 2.05 Å and 1 N at 2.61 Å.", "In HSE06 some of the charge is in a band at a charge of +1, so that state is left out.", "The defect's own relaxation in HSE06 gained 0.01 eV at +2.", "These further numbers aren't settled. A state at a charge of +1 isn't counted, since some of the charge is in a band. If it is counted, then by HSE06's own states, at +2 and +1, (+2/+1) lies 0.22 eV inside the conduction band. The energy of so spread an electron depends on the cell. At its one k-point, the perfect crystal's lowest empty level lies 0.55 eV above the conduction-band bottom, and the electron gains up to 0.13 eV by exchange with itself.", "A shallow level's depth isn't the hybrid's own, since the model takes the mass and permittivity that the study in r²SCAN used."], "on DD-RSH-CAM": ["Our DFT code then relaxed the perfect cell and two of the defect's structures in DD-RSH-CAM, on the same lattice. The perfect cell's atoms moved by up to 0.01 Å, which gained 0.04 eV, and the defect's structures were given the same moves beforehand. The valence-band top and the gap of 2.31 eV are DD-RSH-CAM's by our DFT code for the crystal's own cell, whose atoms were relaxed likewise, but on a k-mesh and with its symmetry kept. That widened the gap by 0.01 eV. DD-RSH-CAM's share of exact exchange falls from 100% at short range to 11% at long range, which is the inverse of the crystal's electronic permittivity, and is half way between at 0.3 Å. Where a band edge is made of d levels whose shell isn't full, DD-RSH-CAM's gap can be far too wide: by 1 to 3 eV in the monoxides from MnO to NiO (Liu et al., 2020, J. Phys.: Condens. Matter 32, 015502). In our tests it is 0.7 eV too wide in TiO₂, whose shell is empty, and in LiCoO₂, whose cobalt has no moment, it is 6.5 eV where HSE06 gives 4.2.", "At each structure's end our DFT code searched for a lower electronic state, with the net spin free. The atoms were held in that search, so it can miss a state that is lower only once they have moved. For the states that count it found none more than 0.03 eV lower.", "With r²SCAN, VASP also relaxed the states that are stable or nearly so in a larger supercell, of 160 atoms whose images lie 12.9 Å apart, and corrected them likewise. That changed their energies by −0.03 eV at +2. DD-RSH-CAM wasn't run in that cell, and its energies at those charges are given the same changes. Any other charge takes the change of the nearest one that was repeated.", "As the Fermi level rises through the gap, the defect's charge goes from +2 to +1, then 0. (+2/+1) is shallow: no deeper state of its electron was found, and a hydrogen-like model with a calculated band mass of 0.46 free-electron masses binds it by roughly 0.014 eV. (+1/0) is shallow: no deeper state of its electron was found, and a hydrogen-like model with a calculated band mass of 0.46 free-electron masses binds it by under 0.01 eV. No negative state was found to be stable in the gap.", "Counting from the valence-band top, the study from r²SCAN's energies, in HSE06's gap of 2.3 eV, has (+2/+1) shallow, about 0.014 eV from the conduction-band bottom by a hydrogen-like model; (+1/0) shallow, under 0.01 eV from the conduction-band bottom by a hydrogen-like model.", "At a charge of +2, it has 3 Ta at 2.10 to 2.30 Å and 2 N at 2.45 to 2.56 Å, where N had 3 Ta at 1.94 to 2.05 Å and 2 N at 2.61 to 2.71 Å.", "In DD-RSH-CAM some of the charge is in a band at a charge of +1, so that state is left out.", "The defect's own relaxation in DD-RSH-CAM gained 0.01 eV at +2.", "These further numbers aren't settled. A state at a charge of +1 isn't counted, since some of the charge is in a band. If it is counted, then by DD-RSH-CAM's own states, at +2 and +1, (+2/+1) lies 0.15 eV inside the conduction band. The energy of so spread an electron depends on the cell. At its one k-point, the perfect crystal's lowest empty level lies 0.55 eV above the conduction-band bottom, and the electron gains up to 0.19 eV by exchange with itself.", "A shallow level's depth isn't the hybrid's own, since the model takes the mass and permittivity that the study in r²SCAN used."]}, "run_times": ["HSE06 single point, with a search for lower states, in our DFT code (80 atoms): 674 s on 8 vCPUs (AMD EPYC).", "HSE06 relaxation, with a search for lower states, in our DFT code, 3 runs (80 atoms): 423 to 2,708 s each on 8 vCPUs (AMD EPYC, Intel Xeon).", "HSE06 band edges of the host in our DFT code (16 atoms): 33 s on 16 vCPUs (AMD EPYC).", "HSE06 relaxation of the host's own cell in our DFT code (16 atoms): 104 s on 8 vCPUs (AMD EPYC).", "HSE06 band edges of the host in our DFT code (16 atoms): 78 s on 8 vCPUs (AMD EPYC).", "DD-RSH-CAM single point, with a search for lower states, in our DFT code (80 atoms): 1,244 s on 8 vCPUs (Intel Xeon).", "DD-RSH-CAM relaxation, with a search for lower states, in our DFT code, 3 runs (80 atoms): 615 to 1,676 s each on 8 vCPUs (AMD EPYC).", "DD-RSH-CAM band edges of the host in our DFT code (16 atoms): 43 s on 16 vCPUs (AMD EPYC).", "DD-RSH-CAM relaxation of the host's own cell in our DFT code (16 atoms): 138 s on 8 vCPUs (AMD EPYC).", "DD-RSH-CAM band edges of the host in our DFT code (16 atoms): 245 s on 8 vCPUs (Intel Xeon).", "HSE06 single point of a reference in our DFT code, 2 runs (2 atoms): 5 to 8 s each on 8 vCPUs (AMD EPYC).", "r²SCAN single point, with a search for lower states, in our DFT code, 2 runs (80 atoms): 100 to 107 s each on 8 vCPUs (Intel Xeon).", "r²SCAN single point of a reference in our DFT code, 2 runs (2 atoms): 3 to 4 s each on 8 vCPUs (AMD EPYC)."]}